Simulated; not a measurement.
{"formula": "ZrCuGe2", "space_group": "P4/nmm", "property": "dilute substitutional solute", "of": {"solute": "Bi"}, "method": {"name": "r²SCAN supercell, relaxed in a fixed cell and corrected for its strain", "program": "dft", "known_error": "In pure non-magnetic metals, plain r²SCAN missed 22 measured heats of solution by 0.13 eV on average and up to 0.5, 32 changes of volume by 0.6 Å³ and up to 3.8, with transition metals' the worst, and 18 bindings with a vacancy by 0.07 eV and up to 0.2, and all three heats at saturation were 0.3 to 0.7 eV too high; no compound was checked."}, "notes": ["One atom of Bi took the place of one of Ge or Cu or Zr in a supercell of 64 atoms that repeats every 10.7 Å, and the atoms were relaxed in the fixed cell. Each of four unlike sites was calculated.", "An element's sites are numbered in the order in which the structure lists them."], "values": {"replaces": "Ge", "site": ["Ge", "2b", 0.75, 0.25, 0.5], "heat_of_solution_from_its_element_eV": 0.82, "chemical_potential_of_the_replaced_atom_for_that_heat_from_its_element_eV": -0.12, "heat_of_solution_at_saturation_eV": 0.82, "change_of_volume_Å3_per_solute_atom": 11.5}, "structure": {"origin_choice": 2, "cell": {"a": 3.788, "c": 9.2}, "sites": [["Zr", "2c", 0.25, 0.25, 0.2624], ["Cu", "2a", 0.75, 0.25, 0], ["Ge", "2b", 0.75, 0.25, 0.5], ["Ge", "2c", 0.25, 0.25, 0.8293]], "relaxed_in": "r²SCAN", "starting_structure": "a calculated one from the Materials Project"}, "ground_state": {"method": "r²SCAN", "program": "dft", "energy_above_hull_meV_per_atom": 0, "magnetic_order": "none"}, "notes_on_the_results": {"notes": ["Its heat of solution on Ge1 is 0.82 eV, counted from rhombohedral Bi (space group R-3m). That is for the growth of the host that favours the solute most, with a chemical potential, counted from the element at 0 K, of −0.12 eV for Ge, in equilibrium with solid ZrCuGe from the Materials Project. The heat would be 1.14 eV on Ge2, 2.20 eV on Cu and 2.71 eV on Zr, in the growth that favours each. So those differences needn't be site preferences. The Bi prefers the site of Ge1 to that of Cu by 1.49 eV where the host is grown poorest in Ge, the site of Ge1 to that of Cu by 1.26 eV where it is poorest in Cu, and the site of Ge1 to that of Cu by 1.38 eV where it is poorest in Zr. None of the compounds of Bi that were calculated would form first in that growth, so the heat at saturation is the same. The higher the heat at saturation, the less dissolves.", "With the Bi on Ge1, relaxing moves the nearest atoms: 4 Ge by 0.13 Å outwards; 4 Zr by 0.08 Å outwards. The Bi stays on the site, and as nearest neighbours has 4 Ge at 2.81 Å and 4 Zr at 2.97 Å. By the cell's stress and the host's bulk modulus, each atom of Bi would swell the crystal by 11.5 Å³, or 70% of a mean atom's volume. For the fixed cell's strain, 0.03 eV has been taken off its energy there. For a large misfit, larger cells changed the heats by up to 0.2 eV in our three tests, and may change them by more. This state has no moments, and no run started with one on the solute.", "On Ge2 the Bi would change the volume by +11.8 Å³, and has 4 Cu at 2.63 Å and 4 Zr at 2.90 Å. On Cu it would change the volume by +14.1 Å³, and has 4 Cu at 2.73 Å, 4 Ge at 2.80 Å and 4 Zr at 3.12 Å. On Zr it would change the volume by +15.6 Å³, and has 8 Ge at 2.98 Å and 4 Cu at 3.17 Å.", "No site between the atoms was calculated. Each cell was relaxed again after the Bi had been pushed 0.3 Å off its place, so that no symmetry could hold it. That gained no more than 0.02 eV. A lower form may still have been missed. Zero-point motion and the entropy of vibrations are left out."]}, "run_times": {"this_property": ["Choice of a supercell: 4 s on 16 vCPUs (AMD EPYC).", "r²SCAN single point, 3 runs (8 atoms, 1,024 k-points): 16 to 18 s each on 4 vCPUs (AMD EPYC), summing to 52 s.", "r²SCAN single point, 8 runs (64 atoms): from 38 s (16 k-points, spin-polarised) to 1.9 min (128 k-points) on 16 vCPUs (AMD EPYC), summing to 9.8 min.", "r²SCAN relaxation in a fixed cell, 12 runs (64 atoms, 16 k-points): from 27 s (4 steps) to 96 s (6 steps) on 16 vCPUs (AMD EPYC), summing to 10 min.", "Together these used 5.4 vCPU-hours.", "Its runs, timed or not, include those on the perfect crystal, but not any shared ones behind its elements' energies and its competing phases."]}}